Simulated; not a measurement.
{"formula": "Y4RuGa12", "space_group": "Im-3m", "property": "orbital make-up of the electronic states", "method": {"name": "r²SCAN, with Löwdin's projections of the states", "program": "our DFT code", "known_error": "In our tests on 61 crystals, our DFT code and VASP agreed within 0.05 eV on a centre and 1 point on a share nine times in ten, but another choice of orbitals often changes a share by 10 to 60% of itself, and typically moves a centre by 0.1 eV, or by 0.3 for an early metal's d and 0.7 for a metal's p."}, "notes": ["Our DFT code projects the states on free atoms' orbitals, made orthogonal by Löwdin's method, and our own script averages over energy, so counts and shares are approximate.", "A shell's centre is the mean energy of the middle 80% of its filled states, over all its element's atoms, and its marks are the means around their 10% and 90% points. Its count includes its share of the bonds, so a formally empty shell has one too.", "Energies are from the Fermi level, and states are counted down to −12 eV, or −17 for Y 4d, Ga 4s and Ga 4p. A shell may have gaps between its marks, so its centre is a mean and needn't be a level. Weight in a distant band can pull a mark far out, and the centre too.", "Densities of states are of both spins, and are converged to about 5%, except beside narrow peaks and in dips. Those at the Fermi level are averaged over about 0.1 eV, so beside a steep edge they take in its tail.", "The rest of the states lies in shells that aren't named, such as most elements' outer s, or in no orbital, as between the atoms. Most metals' empty p shells aren't projected on, so their neighbours' counts and shares take in part of that weight.", "The d shell of Y is wide enough to take in part of the neighbours' states, so its weight in the filled states and at the Fermi level can be too high."], "structure": {"cell": {"a": 8.568}, "sites": [["Y", "8c", 0.25, 0.25, 0.25], ["Ru", "2a", 0, 0, 0], ["Ga", "12d", 0.25, 0, 0.5], ["Ga", "12e", 0.291, 0, 0]], "relaxed_in": "r²SCAN", "starting_structure": "a calculated one from the Alexandria database"}, "values": {"filled_shells": {"Y 4d": {"electrons_per_atom": 2.3, "centre_eV": -2.6, "lower_mark_eV": -6.7, "upper_mark_eV": -0.5}, "Ru 4d": {"electrons_per_atom": 7.5, "centre_eV": -2.13, "lower_mark_eV": -4.2, "upper_mark_eV": -0.5}, "Ga 4s": {"electrons_per_atom": 1.1, "centre_eV": -6.23, "lower_mark_eV": -9.6, "upper_mark_eV": -2.4}, "Ga 4p": {"electrons_per_atom": 2.0, "centre_eV": -3.2, "lower_mark_eV": -7.9, "upper_mark_eV": -0.7}}, "states_at_the_fermi_level_per_eV_per_atom": 0.43, "mean_states_per_eV_per_atom_in_ranges_from_the_fermi_level": {"−1.5 to 0 eV": 0.5, "−0.3 to 0 eV": 0.5, "0 to 0.3 eV": 0.3, "0 to 1.5 eV": 0.28}, "shares_at_the_fermi_level_percent": {"Ga 4p": 44, "Y 4d": 27, "Ru 4d": 17, "Ga 4s": 9, "the rest": 3}, "states_at_the_fermi_level_per_eV_per_atom_of_its_element": {"Y 4d": 0.49, "Ru 4d": 1.28, "Ga 4s": 0.053, "Ga 4p": 0.27}}, "ground_state": {"method": "r²SCAN", "program": "our DFT code", "energy_above_hull_meV_per_atom": 30, "magnetic_order": "none"}, "notes_on_the_results": {"notes": ["Within 1.5 eV of the Fermi level the density of states, per eV and atom and averaged over about 0.1 eV, is highest (0.70) at −1.10 eV. Within 1.5 eV of the Fermi level it is lowest (0.21) at +0.70 eV."]}, "run_times": {"this_property": ["Our DFT code, r²SCAN single point with density of states (17 atoms, 6×6×6 k-mesh, 11×11×11 k-mesh for the density of states): 22 s on 16 vCPUs (AMD EPYC)."]}}